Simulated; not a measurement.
{"formula": "Sr2ZnIrO6", "space_group": "P-1", "property": "Mössbauer parameters", "of": {"nucleus": "193Ir"}, "method": {"name": "r²SCAN", "program": "dft", "known_error": "These runs use the DFT code's usual PAW data, as the ground state did."}, "notes": ["The hyperfine field rests on the calculated magnetic order, leaves out its orbital and dipolar parts, which can be as large, and isn't given as a value. It has hardly been tested at this nucleus, and may be several times off.", "Spin–orbit coupling is left out, which can move the gradients at and beside Ir. In our tests it moved some heavy elements' by next to nothing, and Bi's in Bi₂Se₃ by over half.", "The gradients are those of the magnetic state, whose order, uneven filling of the orbitals or slight distortion can give a site a gradient or an asymmetry that the structure's symmetry forbids.", "The gradient at Ir depends on how its open d shell is filled, which spin–orbit coupling, left out here, can change. In our tests on four salts of Fe with nearly degenerate d orbitals, the splittings were mostly 1.6 to 3 times too large.", "The remaining notes are on the crystal's structure and ground state.", "The magnetic orders were compared without spin–orbit coupling, which is strong on Ir, and can change which is lowest.", "r²SCAN can choose the wrong magnetic order, or give one to a crystal that really has none."], "caution": "The crystal's structure or ground state is in some doubt; see the notes after the results.", "values": {"sites": {"Ir": {"isomer_shift_mm_per_s": 0.84, "quadrupole_splitting_mm_per_s": 0.3, "Vzz_1e21_V_per_m2": 1.96, "asymmetry": 0.07, "Vzz_axis": "at 13° to its shortest bond (to O)", "contact_hyperfine_field_T": null}}}, "structure": {"cell": {"a": 5.549, "b": 5.554, "c": 5.59, "alpha": 60.51, "beta": 60.4, "gamma": 89.93}, "sites": [["Sr", "2i", 0.2484, 0.7484, 0.5006], ["Zn", "1a", 0, 0, 0], ["Ir", "1e", 0.5, 0.5, 0], ["O", "2i", 0.2172, 0.3005, 0.9987], ["O", "2i", 0.2474, 0.2741, 0.481], ["O", "2i", 0.3113, 0.7948, 0.9765]], "relaxed_in": "r²SCAN", "starting_structure": "a calculated one from the Alexandria database"}, "ground_state": {"method": "r²SCAN", "program": "dft", "energy_above_hull_meV_per_atom": 0, "magnetic_order": "antiferromagnetic"}, "notes_on_the_results": {"notes": ["The parameters are for atoms at rest. Velocities are for the γ ray of 73 keV. The splitting has the sign of eQVzz, for the ground level's tabulated quadrupole moment Q of +751 mb (Stone, IAEA, INDC(NDS)-0833, 2021).", "At Ir the calculation gives a contact hyperfine field of size 90.2 T.", "By Löwdin's projections in the DFT code, Ir's d orbitals hold 6.55 electrons, and dxy + dx²−y² − (dxz + dyz)/2 − dz² is 0.00, with z along the axis of Vzz. These counts move charge from anions to cations, so they compare only between sites with like neighbours, and to about 0.03 electron. A positive imbalance makes Vzz more positive, but uneven p orbitals, which aren't counted, often outweigh it.", "The isomer shift is against Ir metal, from the density at the nucleus by a straight line that is fitted to the measured shifts of 7 sites. So few sites make the known error itself unsure, and five of them are complex ions, which we calculated in salts of our own choice.", "The remaining notes are on the crystal's structure and ground state.", "The crystal's relaxation began in space group C2/m with 10 atoms in the primitive cell, and didn't keep that symmetry.", "Without a U, the gap in r²SCAN of a compound with moments on an open d shell can be several times too narrow."]}, "run_times": {"this_property": ["r²SCAN single point with electric field gradients (20 atoms, 150 k-points, spin-polarised): 45 s on 16 vCPUs (Intel Xeon).", "r²SCAN single point (20 atoms, 150 k-points, spin-polarised): 56 s on 16 vCPUs (AMD EPYC).", "Together these used 27 vCPU-minutes."]}}